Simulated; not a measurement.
{"material": "Fm-3m ScSb(100) on P6₃/mmc MnAs(10-10)", "family": "joints between two conductors", "design": {"substrate": "MnAs", "film": "ScSb", "fit": 1}, "method": "One abrupt interface between two stoichiometric slabs in vacuum, at 0 K, with the film strained to the substrate. Indices are on the axes of each space group's standard setting. Each crystal was relaxed beforehand in r²SCAN+rVV10 in VASP. The learned potential PET-MAD ranked its faces and endings, and with D3 chose the arrangement, and but for magnetic metals and some other magnets set the film's thinning and inner displacements and each slab's far face, which DFT holds as they are. r²SCAN+rVV10 in our DFT code (PAW, 480 eV, dipole correction) relaxed up to 6 Å on each side of the interface, and the same atoms of each slab alone, for up to three pairs of endings. The values are those of the pair with the highest work of separation less the cost of its two cuts, which is the potential's less what the bare slabs gain in DFT.", "check_against_measurements": {"summary": "The works were compared with published values for 30 pairs. The 6 pairs of solid elements, whose values rest on estimated surface energies, were 0.27 J/m² off (root mean square), but the 24 of a metal on a carbide, nitride or boride, mostly measured as liquid drops and then raised by 28% (the median by which the solid metals' calculated surface energies exceed their liquids' measured surface tensions), were 1.3 J/m² too high on average, and their differences hardly beat predicting none (1.15 against 1.26 J/m²). The work functions of 41 faces, nearly all of elements, were 0.31 eV off, and 0.11 eV too low on average. Works between other compounds, and the distance, are unchecked. About a fifth of the library was added after this comparison: most of its magnets, ordered alloys and semimetals, every crystal of over 24 atoms, and those with Pr, Nd or a noble gas.", "properties": {"work of separation": {"bar": "missed, with an error in a change of 1.18 J/m², against a bar of 0.45 and 1.44 for predicting no change", "least_change_taken_as_resolved": "1.45 J/m²"}, "contact potential": {"bar": "missed, with an error in a change of 0.41 eV, against a bar of 0.30 and 0.82 for predicting no change", "least_change_taken_as_resolved": "0.45 eV"}}}, "warnings": ["r²SCAN often makes a magnetic metal's moments too large, as it may MnAs's.", "Nothing tests how far the two crystals would react in time, or whether this interface could be grown. Other faces, endings or oxygen contents can give very different values."], "substrate": {"formula": "MnAs", "space_group": "P6_3/mmc", "lattice_lengths_A": [3.736, 3.736, 5.686], "face": "(10-10)", "cells_in_the_ending": 1, "outer_planes_before_relaxing": "As, Mn₂ at 1.1 Å, As at 2.2 Å", "on_the_relaxed_bare_face": "each element's outermost atom lies at a depth of 0.0 Å for As and 1.1 Å for Mn", "bare_work_function_eV": 4.9}, "film": {"formula": "ScSb", "space_group": "Fm-3m", "lattice_lengths_A": [5.872, 5.872, 5.872], "face": "(100)", "cells_in_the_ending": 1, "outer_planes_before_relaxing": "ScSb, ScSb at 2.9 Å", "on_the_relaxed_bare_face": "each element's outermost atom lies at a depth of 0.0 Å for Sb and 0.3 Å for Sc", "note": "The lattice lengths are the unstrained crystal's, and the bare levels the strained film's.", "bare_work_function_eV": 4.29}, "fit": "6 cells of ScSb(100) on 5 of MnAs(10-10), with [01-3] along [2-423], in 106.2 Å² and 128 atoms; the film is strained by +2.1% and +0.6% in the plane and −0.3% along its normal", "values": {"work_of_separation_J_per_m2": 0.86, "shortest_distance_across_A": 2.58, "contact_potential_eV": -0.61}, "standard_errors": {}, "definitions": {"work_of_separation_J_per_m2": "The energy to part the interface into two relaxed slabs, with the film still strained.", "shortest_distance_across_A": "The shortest distance between an atom of the substrate and one of the film.", "contact_potential_eV": "The film's work function less the substrate's, on the bare faces that join."}, "search": ["the learned potential PET-MAD, with D3's dispersion, relaxed 32 placings, and has a work of separation of 1.28 J/m² for this one", "MnAs ends, before relaxing and in one cell of its face, in As, Mn₂ at 1.1 Å, As at 2.2 Å", "ScSb ends, before relaxing and in one cell of its face, in ScSb, ScSb at 2.9 Å", "the potential has no spin, and was given V in place of Mn", "in the search, magnetic MnAs kept its bulk's structure throughout"], "other_endings": [], "bonding": "shortest distance across 2.58 Å (Sc–As, the film's atom first); contacts within 1.17 times their covalent radii and 0.7 Å of both atoms' shortest: Sc–As 8.5 per nm² at 2.58–3.15 Å, Sb–As 3.8 per nm² at 2.71–2.79 Å, Sc–Mn 3.8 per nm² at 3.11–3.45 Å, Sb–Mn 1.9 per nm² at 3.20–3.22 Å", "magnetism": ["bulk MnAs is ferromagnetic, with 3.8 µB on Mn and 3.6 µB for each formula unit, which came lowest from 6 collinear starts in VASP's r²SCAN before it was relaxed, by 61 meV for each magnetic atom; longer and non-collinear orders weren't tried, and the real crystal's may differ", "in our DFT code's spheres, which differ from VASP's, its magnetic atoms nearest the interface have 3.4 to 3.9 µB on Mn, against 3.8 µB on Mn at the bare face; inside the slab they have 3.7 µB on Mn", "with spins started as in the bulk, the joined cell has 147.6 µB, and its parts 148.6"], "moments_of_the_structures_atoms_bohr_magnetons": [-0.25, 3.87, 3.87, -0.16, -0.18, 3.69, 3.69, -0.17, -0.16, 3.65, 3.64, -0.15, -0.17, 3.43, 3.72, -0.07, -0.25, 3.88, 3.88, -0.16, -0.18, 3.69, 3.69, -0.17, -0.17, 3.63, 3.66, -0.15, -0.14, 3.72, 3.87, -0.07, -0.25, 3.88, 3.88, -0.16, -0.18, 3.69, 3.69, -0.17, -0.16, 3.68, 3.68, -0.15, -0.15, 3.72, 3.47, -0.07, -0.24, 3.88, 3.88, -0.16, -0.18, 3.68, 3.68, -0.17, -0.16, 3.67, 3.63, -0.19, -0.14, 3.69, 3.7, -0.08, -0.25, 3.88, 3.88, -0.16, -0.18, 3.69, 3.69, -0.18, -0.17, 3.68, 3.67, -0.18, -0.16, 3.84, 3.72, -0.12, 0.0, -0.0, 0.0, -0.0, 0.03, 0.01, -0.11, 0.01, 0.0, -0.0, -0.0, -0.0, 0.03, -0.0, -0.01, 0.01, -0.0, -0.0, 0.0, -0.0, 0.0, -0.0, 0.04, 0.01, -0.0, -0.0, -0.0, 0.0, 0.01, -0.0, -0.01, 0.02, -0.0, -0.0, 0.0, 0.0, -0.01, 0.0, 0.01, 0.01, -0.0, -0.0, -0.0, 0.0, -0.01, 0.01, -0.09, 0.01], "structure": {"cell_A": [[-7.472, 5.686, 0.0], [-3.736, -11.372, 0.0], [0.0, 0.0, 35.84]], "symbols": "As Mn Mn As As Mn Mn As As Mn Mn As As Mn Mn As As Mn Mn As As Mn Mn As As Mn Mn As As Mn Mn As As Mn Mn As As Mn Mn As As Mn Mn As As Mn Mn As As Mn Mn As As Mn Mn As As Mn Mn As As Mn Mn As As Mn Mn As As Mn Mn As As Mn Mn As As Mn Mn As Sc Sb Sc Sb Sc Sb Sc Sb Sc Sb Sc Sb Sc Sb Sc Sb Sc Sb Sc Sb Sc Sb Sc Sb Sc Sb Sc Sb Sc Sb Sc Sb Sc Sb Sc Sb Sc Sb Sc Sb Sc Sb Sc Sb Sc Sb Sc Sb", "substrate_atoms": 80, "positions_from_the_learned_potential_A": [[-7.47, -4.26, 6.55], [-5.6, -5.69, 7.63], [-5.6, -2.84, 7.63], [-3.74, -1.42, 8.7], [-5.6, -4.26, 9.78], [-7.47, -5.69, 10.86], [-7.47, -2.84, 10.86], [-5.6, -1.42, 11.94], [-7.47, -4.26, 13.02], [-5.6, -5.69, 14.1], [-5.6, -2.84, 14.1], [-3.74, -1.42, 15.17], [-5.6, -4.26, 16.25], [-7.47, -5.69, 17.33], [-7.47, -2.84, 17.33], [-5.6, -1.42, 18.41], [-7.47, 1.42, 6.55], [-5.6, 0.0, 7.63], [-5.6, 2.84, 7.63], [-7.47, -7.11, 8.7], [-5.6, 1.42, 9.78], [-7.47, 0.0, 10.86], [-7.47, 2.84, 10.86], [-5.6, 4.26, 11.94], [-7.47, 1.42, 13.02], [-5.6, -0.0, 14.1], [-5.6, 2.84, 14.1], [-7.47, -7.11, 15.17], [-5.6, 1.42, 16.25], [-7.47, 0.0, 17.33], [-7.47, 2.84, 17.33], [-5.6, 4.26, 18.41], [-3.74, -4.26, 6.55], [-9.34, 0.0, 7.63], [-1.87, -2.84, 7.63], [-7.47, 4.26, 8.7], [-1.87, -4.26, 9.78], [-3.74, -5.69, 10.86], [-3.74, -2.84, 10.86], [-1.87, -1.42, 11.94], [-3.74, -4.26, 13.02], [-9.34, 0.0, 14.1], [-1.87, -2.84, 14.1], [-7.47, 4.26, 15.17], [-1.87, -4.26, 16.25], [-3.74, -5.69, 17.33], [-3.74, -2.84, 17.33], [-1.87, -1.42, 18.41], [-3.74, 1.42, 6.55], [-1.87, 0.0, 7.63], [-5.6, -8.53, 7.63], [-3.74, -7.11, 8.7], [-5.6, -9.95, 9.78], [-3.74, -0.0, 10.86], [-7.47, -8.53, 10.86], [-5.6, -7.11, 11.94], [-3.74, 1.42, 13.02], [-1.87, -0.0, 14.1], [-5.6, -8.53, 14.1], [-3.74, -7.11, 15.17], [-5.6, -9.95, 16.25], [-3.74, 0.0, 17.33], [-3.74, 2.84, 17.33], [-5.6, -7.11, 18.41], [-3.74, -9.95, 6.55], [-9.34, -5.69, 7.63], [-9.34, -2.84, 7.63], [-7.47, -1.42, 8.7], [-9.34, -4.26, 9.78], [-11.21, -5.69, 10.86], [-3.74, -8.53, 10.86], [-9.34, -1.42, 11.94], [-3.74, -9.95, 13.02], [-9.34, -5.69, 14.1], [-9.34, -2.84, 14.1], [-7.47, -1.42, 15.17], [-9.34, -4.26, 16.25], [0.0, 0.0, 17.33], [-3.74, -8.53, 17.33], [-9.34, -1.42, 18.41], [-10.28, -4.12, 29.01], [-7.48, -5.08, 29.29], [-7.48, -5.08, 26.28], [-10.28, -4.13, 26.2], [-10.3, -4.16, 23.16], [-7.51, -5.05, 23.19], [-7.6, -5.5, 20.18], [-10.4, -4.18, 19.94], [-8.41, 1.56, 29.01], [-5.61, 0.61, 29.29], [-5.61, 0.61, 26.28], [-8.42, 1.56, 26.2], [-8.38, 1.6, 23.23], [-5.61, 0.61, 23.36], [-5.81, 0.25, 20.52], [-8.27, 1.53, 19.97], [-2.81, -0.33, 29.01], [-7.48, 4.4, 29.29], [-7.48, 4.4, 26.28], [-2.81, -0.34, 26.2], [-2.83, -0.38, 23.29], [-7.49, 4.41, 23.31], [-7.48, 4.35, 20.42], [-2.91, 0.18, 20.31], [-4.68, 3.46, 29.01], [-5.61, -8.87, 29.29], [-5.61, -8.87, 26.28], [-4.68, 3.45, 26.2], [-4.67, 3.51, 23.34], [-5.6, -8.87, 23.39], [-5.37, -8.6, 20.59], [-4.59, 2.9, 20.47], [-4.68, -6.02, 29.01], [-9.35, -1.28, 29.29], [-9.35, -1.29, 26.28], [-4.68, -6.03, 26.2], [-4.71, -6.02, 23.33], [-9.35, -1.29, 23.53], [-9.35, -1.1, 20.85], [-4.51, -5.61, 20.41], [-6.55, -2.23, 29.01], [-3.74, -3.18, 29.29], [-3.74, -3.18, 26.28], [-6.55, -2.23, 26.2], [-6.51, -2.23, 23.34], [-3.71, -3.19, 23.21], [-3.62, -2.83, 20.22], [-6.84, -2.68, 20.46]], "relaxed_positions_A": [[-7.47, -4.26, 6.55], [-5.6, -5.69, 7.63], [-5.6, -2.84, 7.63], [-3.74, -1.42, 8.7], [-5.6, -4.26, 9.78], [-7.47, -5.69, 10.86], [-7.47, -2.84, 10.86], [-5.6, -1.42, 11.94], [-7.47, -4.26, 13.02], [-5.6, -5.68, 14.08], [-5.6, -2.85, 14.08], [-3.74, -1.38, 15.09], [-5.6, -4.26, 16.26], [-7.47, -5.71, 17.12], [-7.45, -2.89, 17.34], [-5.52, -1.46, 18.31], [-7.47, 1.42, 6.55], [-5.6, 0.0, 7.63], [-5.6, 2.84, 7.63], [-7.47, -7.11, 8.7], [-5.6, 1.42, 9.78], [-7.47, 0.0, 10.86], [-7.47, 2.84, 10.86], [-5.6, 4.26, 11.94], [-7.47, 1.42, 13.02], [-5.62, -0.0, 14.08], [-5.62, 2.83, 14.11], [-7.47, -7.14, 15.09], [-5.59, 1.37, 16.29], [-7.45, -0.02, 17.29], [-7.4, 2.83, 17.34], [-5.56, 4.43, 18.32], [-3.74, -4.26, 6.55], [-9.34, 0.0, 7.63], [-1.87, -2.84, 7.63], [-7.47, 4.26, 8.7], [-1.87, -4.26, 9.78], [-3.74, -5.69, 10.86], [-3.74, -2.84, 10.86], [-1.87, -1.42, 11.94], [-3.74, -4.26, 13.02], [-9.34, 0.0, 14.1], [-1.86, -2.84, 14.09], [-7.47, 4.26, 15.16], [-1.86, -4.26, 16.29], [-3.75, -5.64, 17.34], [-3.73, -2.79, 17.14], [-1.92, -1.52, 18.33], [-3.74, 1.42, 6.55], [-1.87, 0.0, 7.63], [-5.6, -8.53, 7.63], [-3.74, -7.11, 8.7], [-5.6, -9.95, 9.78], [-3.74, 0.0, 10.86], [-7.47, -8.53, 10.86], [-5.6, -7.11, 11.94], [-3.74, 1.42, 13.02], [-1.85, 0.02, 14.12], [-5.59, -8.52, 14.07], [-3.74, -7.1, 15.13], [-5.63, -9.86, 16.29], [-3.66, 0.02, 17.27], [-3.83, 2.85, 17.29], [-5.7, -7.05, 18.28], [-3.74, -9.95, 6.55], [-9.34, -5.69, 7.63], [-9.34, -2.84, 7.63], [-7.47, -1.42, 8.7], [-9.34, -4.26, 9.78], [-11.21, -5.69, 10.86], [-3.74, -8.53, 10.86], [-9.34, -1.42, 11.94], [-3.74, -9.95, 13.02], [-9.35, -5.69, 14.09], [-9.34, -2.84, 14.1], [-7.47, -1.44, 15.12], [-9.35, -4.27, 16.28], [-0.09, 0.03, 17.3], [-3.74, -8.51, 17.33], [-9.33, -1.41, 18.08], [-10.27, -4.16, 29.03], [-7.47, -5.11, 29.31], [-7.47, -5.11, 26.3], [-10.28, -4.17, 26.21], [-10.29, -4.17, 23.25], [-7.49, -5.11, 23.26], [-7.59, -5.42, 20.21], [-10.36, -4.15, 20.21], [-8.41, 1.52, 29.03], [-5.6, 0.57, 29.31], [-5.6, 0.57, 26.3], [-8.41, 1.52, 26.21], [-8.39, 1.52, 23.26], [-5.6, 0.55, 23.37], [-5.73, 0.23, 20.51], [-8.32, 1.48, 20.23], [-2.8, -0.37, 29.03], [-7.47, 4.36, 29.31], [-7.47, 4.36, 26.3], [-2.8, -0.38, 26.21], [-2.8, -0.42, 23.34], [-7.47, 4.36, 23.34], [-7.48, 4.35, 20.43], [-2.81, -0.02, 20.43], [-4.67, 3.42, 29.03], [-5.6, -8.9, 29.31], [-5.6, -8.9, 26.3], [-4.67, 3.41, 26.21], [-4.68, 3.46, 23.34], [-5.61, -8.89, 23.38], [-5.48, -8.63, 20.53], [-4.68, 3.0, 20.45], [-4.67, -6.06, 29.03], [-9.34, -1.32, 29.31], [-9.34, -1.32, 26.3], [-4.67, -6.06, 26.21], [-4.69, -6.05, 23.34], [-9.34, -1.33, 23.46], [-9.36, -1.29, 20.66], [-4.53, -5.74, 20.44], [-6.54, -2.27, 29.03], [-3.73, -3.22, 29.31], [-3.74, -3.22, 26.3], [-6.54, -2.27, 26.21], [-6.52, -2.28, 23.35], [-3.72, -3.22, 23.28], [-3.63, -2.96, 20.27], [-6.73, -2.64, 20.47]], "largest_force_eV_per_A": 0.047}, "run_times": ["structure search with the learned potential PET-MAD and D3 (128 atoms): 99 s on 16 vCPUs (Intel Xeon).", "r²SCAN+rVV10 relaxation of a slab in our DFT code, 3 runs (48 to 128 atoms): 45 to 1,340 s each on 16 vCPUs (AMD EPYC, Intel Xeon).", "r²SCAN+rVV10 single point of a slab in our DFT code (128 atoms): 587 s on 60 vCPUs (Intel Xeon).", "r²SCAN+rVV10 single point of a slab in our DFT code, 2 runs (48 to 80 atoms): 68 to 633 s each on 16 vCPUs (Intel Xeon)."]}